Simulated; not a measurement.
{"formula": "Rh5Pd", "space_group": "P4/mmm", "property": "electric field gradients and quadrupole couplings", "method": {"name": "r²SCAN", "program": "our DFT code", "known_error": "In our tests on 74 crystals, 83 quadrupole couplings of various elements lay typically 10% from the measured ones, and within 25% four times in five, though small ones can be far off."}, "notes": ["The gradients are for atoms at rest. Vzz is the tensor's principal value of largest size. A coupling is the size of eQVzz/h, for the isotope's tabulated quadrupole moment Q (Stone, IAEA, INDC(NDS)-0833, 2021). A site's number counts its element's sites in the structure's order.", "The gradient at Pd is what is left of large parts that cancel. In our repeats of gradients over 0.3 × 10²¹ V/m² that passed our other checks, our DFT code's and VASP's sizes differed by over a quarter at 3 of 36 sites of Pd and 12 of 55 of Pt."], "caution": "Some of these results are doubtful; see the notes after them.", "values": {"sites": {"Rh1": {"Vzz_1e21_V_per_m2": -0.14, "asymmetry": 0.0}, "Rh2": {"Vzz_1e21_V_per_m2": -0.34, "asymmetry": 0.0}, "Rh3": {"Vzz_1e21_V_per_m2": -0.37, "asymmetry": 0.0}, "Pd": {"Vzz_1e21_V_per_m2": 1.98, "asymmetry": 0.0, "Vzz_axis": "along c", "isotope": "105Pd", "quadrupole_coupling_size_MHz": 31.6, "highest_NQR_line_MHz": 9.48}}}, "structure": {"cell": {"a": 2.697, "c": 11.477}, "sites": [["Rh", "1a", 0, 0, 0], ["Rh", "2g", 0, 0, 0.3272], ["Rh", "2h", 0.5, 0.5, 0.1657], ["Pd", "1d", 0.5, 0.5, 0.5]], "relaxed_in": "r²SCAN", "starting_structure": "a calculated one from the Alexandria database"}, "ground_state": {"method": "r²SCAN", "program": "our DFT code", "energy_above_hull_meV_per_atom": 37, "magnetic_order": "none"}, "notes_on_the_results": {"notes": ["By Löwdin's projections, Pd's d orbitals hold 9.21 electrons, and dxy + dx²−y² − (dxz + dyz)/2 − dz² is +0.04, with z along the axis of Vzz. These counts move charge from anions to cations, so they compare only between sites with like neighbours, and to about 0.03 electron. A positive imbalance makes Vzz more positive, but uneven p orbitals, which aren't counted, often outweigh it.", "At Rh1, Rh2 and Rh3, a coarser mesh of k-points may change the gradient by up to a quarter, or by 0.04 × 10²¹ V/m² where it is small."]}, "run_times": {"this_property": ["Our DFT code, r²SCAN single point with electric field gradients (6 atoms, 4,410 k-points): 9 s on 16 vCPUs (AMD EPYC).", "Our DFT code, r²SCAN single point with electric field gradients (6 atoms, 2,312 k-points): 21 s on 4 vCPUs (AMD EPYC).", "Our DFT code, r²SCAN single point (6 atoms, 972 k-points): 19 s on 4 vCPUs (AMD EPYC).", "Together these used 5.1 vCPU-minutes."]}}